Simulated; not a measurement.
{"formula": "Ca19In8N7", "space_group": "Fm-3m", "property": "phonon-limited electrical resistivity", "method": {"name": "An attempt at harmonic phonons and their coupling to each spin's electrons by linear response in PBEsol, without spin–orbit coupling", "program": "dft", "known_error": "It leaves out magnons and disorder of the spins, and in our tests it gave 0.24 to 0.79 times the measured resistivities of seven magnets that are ordered at 300 K, and Fe's current a polarisation of 21%, against 77% measured in a film (arXiv:2412.20531)."}, "notes": ["It's in PBEsol since we don't run r²SCAN's linear response on magnets."], "caution": "The crystal's structure or ground state is in some doubt; see the notes after the results.", "values": {"resistivity_300K_microohm_cm": null}, "structure": {"cell": {"a": 14.675}, "sites": [["Ca", "4a", 0, 0, 0], ["Ca", "24e", 0.3337, 0, 0], ["Ca", "48h", 0, 0.1635, 0.1635], ["In", "32f", 0.3246, 0.3246, 0.3246], ["N", "4b", 0.5, 0.5, 0.5], ["N", "24e", 0.174, 0, 0]], "relaxed_in": "r²SCAN", "starting_structure": "a calculated one from the Materials Project"}, "ground_state": {"method": "r²SCAN", "program": "dft", "energy_above_hull_meV_per_atom": 0, "magnetic_order": "ferromagnetic", "kind_of_order_is_decided_in_this_method": false}, "notes_on_the_results": {"notes": ["No value is given. PBEsol loses its moments, so the response would be of another state than the ground state's. Either state may be the real one.", "The remaining notes are on the crystal's structure and ground state.", "The magnetic order is undecided, since no order with opposed spins was tried. DFT often gives a metal weak moments that the real one lacks, so this one's may not be real.", "The ground state's bands, in r²SCAN, touch or overlap only slightly, and that functional can close a real gap."]}, "run_times": {"this_property": ["PBEsol single point, 2 runs (34 atoms): 21 s (16 k-points, spin-polarised) and 29 s (5×5×5 k-mesh) on 4 vCPUs (AMD EPYC).", "PBEsol single point (34 atoms, 5×5×5 k-mesh, spin-polarised): 18 s on 16 vCPUs (AMD EPYC).", "PBEsol relaxation (34 atoms, 4×4×4 k-mesh, 6 steps): 16 s on 16 vCPUs (AMD EPYC).", "Together these used 12 vCPU-minutes."]}}